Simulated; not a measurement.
{"material": "amorphous Zn₅₈Ge₂₂In₁₄Sn₆ oxide", "nominal_atomic_percent": {"Ge": 9.36, "In": 5.96, "O": 57.45, "Sn": 2.55, "Zn": 24.68}, "how_its_cells_were_made": "The learned potential PET-MAD-S 1.6 cooled 6 melts of about 101 atoms (starting temperature 2900 to 3500 K) at 63 to 77 K/ps, with its pressure corrected to DFT's, to 45% of their starting temperature, and then to 300 K in a few ps. VASP, in r²SCAN+rVV10 without spin, then relaxed each glass's atoms and volume at 0 K. Springs kept the hot anions from pairing. So fast a quench leaves more disorder than a real glass has, and the composition may really crystallise or unmix.", "cell": "Number 1 of 6. One cell's values scatter about the glass's.", "atoms_in_the_cell": {"Ge": 9, "In": 6, "O": 58, "Sn": 3, "Zn": 25}, "structure": {"method": "A learned potential's quench, last relaxed in r²SCAN+rVV10 by our DFT code.", "cubic_cell_side_angstrom": 10.721, "positions_angstrom": {"Ge": [[6.54, 2.96, 7.09], [4.12, 5.24, 2.55], [3.6, 2.28, 8.58], [5.09, 3.37, 0.3], [6.01, 5.43, 5.92], [9.15, 7.07, 9.31], [8.96, 3.71, 2.47], [10.71, 0.19, 2.97], [0.19, 2.95, 0.21]], "In": [[6.69, 0.6, 9.16], [2.56, 8.67, 3.78], [4.51, 7.64, 0.85], [7.04, 8.43, 6.72], [5.45, 0.19, 5.53], [1.25, 4.78, 7.93]], "O": [[5.89, 1.79, 0.43], [8.41, 0.69, 10.28], [5.47, 9.99, 10.44], [7.83, 6.84, 7.98], [5.09, 1.09, 3.44], [3.62, 3.24, 10.05], [5.22, 6.8, 7.08], [0.2, 3.51, 9.26], [3.03, 0.67, 8.86], [2.99, 8.71, 10.63], [9.23, 3.18, 0.79], [3.42, 5.86, 1.01], [8.75, 8.61, 10.03], [8.02, 5.19, 2.42], [2.52, 3.05, 7.4], [0.0, 9.89, 1.52], [5.4, 6.45, 2.58], [10.19, 4.2, 3.67], [3.86, 7.39, 4.81], [6.96, 6.73, 5.15], [3.14, 0.7, 1.57], [7.58, 4.3, 6.03], [10.61, 7.2, 8.24], [9.45, 10.51, 4.11], [5.59, 4.44, 7.44], [2.64, 4.89, 3.41], [2.53, 6.28, 8.57], [3.54, 10.34, 5.21], [5.96, 10.05, 7.55], [1.17, 7.26, 2.91], [4.86, 3.68, 2.05], [5.05, 4.51, 4.71], [10.16, 4.54, 6.96], [6.57, 9.3, 4.79], [4.4, 9.02, 2.49], [6.32, 2.05, 5.61], [0.65, 1.31, 10.56], [1.51, 8.14, 5.78], [0.47, 7.06, 0.19], [2.23, 2.48, 4.6], [8.49, 8.01, 2.34], [5.26, 1.94, 8.08], [1.48, 10.45, 3.75], [9.89, 2.06, 6.22], [2.09, 5.46, 6.03], [0.01, 1.85, 2.54], [9.77, 6.73, 5.11], [2.99, 8.72, 7.9], [0.77, 9.68, 9.6], [8.93, 9.31, 6.77], [7.78, 2.47, 2.91], [8.82, 5.64, 10.16], [1.17, 3.97, 1.22], [6.27, 7.22, 10.58], [6.13, 4.55, 10.33], [0.78, 0.28, 6.94], [7.03, 10.33, 1.83], [7.75, 2.32, 8.17]], "Sn": [[5.05, 0.12, 1.61], [3.18, 7.1, 6.68], [1.57, 7.87, 9.44]], "Zn": [[6.01, 2.82, 3.72], [1.87, 10.44, 0.54], [7.35, 5.7, 0.7], [9.38, 3.63, 5.31], [1.5, 5.89, 1.34], [10.37, 7.95, 1.77], [2.26, 9.94, 6.53], [8.42, 6.6, 3.7], [1.28, 3.3, 3.07], [7.35, 8.75, 0.63], [3.07, 0.98, 3.63], [5.52, 7.87, 3.93], [10.4, 8.19, 6.39], [9.57, 0.21, 6.07], [1.15, 1.96, 6.06], [1.03, 0.7, 8.76], [0.89, 6.25, 4.57], [9.49, 3.01, 8.06], [8.86, 5.88, 6.61], [7.93, 9.6, 3.41], [4.14, 9.73, 9.08], [7.83, 1.44, 1.22], [3.19, 4.07, 5.2], [6.11, 5.97, 8.9], [9.83, 10.21, 10.42]]}}, "density": {"method": "The volume that VASP's r²SCAN+rVV10 gave after the learned potential's quench.", "known_error": "It was 4% from the measured density (root mean square) in 45 oxide glasses and dense films.", "g_per_cm3": 5.74}, "thermal_conductivity": {"method": "Calculated by the harmonic theory of Allen and Feldman, in r²SCAN+rVV10 without spin, by our plane-wave PAW DFT code. That relaxed the cell's atoms again at its volume, to 0.003 eV/Å, and found its force constants by perturbation theory, at 500 eV and Γ. They were interpolated to 4×4×4 wavevectors, with the long-ranged forces of the Born charges. A mode's diffusivity sums its couplings to the others by the heat flux, and we gave that sum's delta function a Gaussian's standard deviation of 0.99 meV, which is four spacings of the lower half of the modes. The modes have Bose–Einstein statistics, and the structure is frozen at every temperature. Anharmonicity, the long free paths of sound waves, any electrons' heat and a film's interfaces are left out.", "known_error": "It usually reads low, and it failed its check on films. For about 55 bulk oxide glasses at room temperature, it gave a median 0.8 of the measured value, and 0.65 to 1.1 for eight in ten. About a quarter of those were measured as diffusivities, which we multiplied by our own heat capacities. For 19 oxide and nitride films the median was 0.8 too, but that range was 0.5 to 1.6, and it predicted the changes between one laboratory's films no better than assuming none. In–Zn and In–Ga–Zn oxides read 0.45 to 0.75, and no oxide of Hf or Zr could be checked. Other temperatures are nearly unchecked, and the cold values can be much lower still, as Si₃N₄'s was at 100 K.", "at_300_k_w_per_m_k": 0.743, "along_x_y_and_z_at_300_k_w_per_m_k": [0.73, 0.747, 0.752], "by_temperature_w_per_m_k": {"100 K": 0.447, "150 K": 0.572, "200 K": 0.652, "250 K": 0.706, "300 K": 0.743, "400 K": 0.787, "500 K": 0.811, "600 K": 0.826}}, "dielectric_response": {"method": "Perturbation theory in r²SCAN+rVV10 by our DFT code, on a shifted 2×2×2 mesh, with the ions' part from the harmonic modes at Γ. One soft mode can dominate that part in a cell.", "known_error": "These weren't themselves checked against measurements. In 356 oxide cells both constants were a median 2% above those of a method in VASP, whose static constant erred by about 25% against measured oxides. That one was 1.6 to 1.8 times too high for five of nine films with much La or Zr, and only 0.4 to 0.6 of the four highest measured constants, those of Nb₂O₅, SrTa₂O₆, LaLuO₃ and a bismuth borate.", "electronic_dielectric_constant": 4.01, "static_dielectric_constant": 13.3, "mean_born_charges_e": {"Ge": 3.47, "In": 3.23, "O": -2.0, "Sn": 3.93, "Zn": 2.15}}, "run_times": ["r²SCAN+rVV10 relaxation, perturbation theory with a field and Allen–Feldman sums in our DFT code (101 atoms): 646 s on 16 vCPUs (AMD EPYC)."]}